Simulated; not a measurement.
{"step": "CH2NCH* → CH2* + HCN*", "face": "HfN(100)", "about": "Part of a network of reactions for the thermal atomic layer deposition of HfN on itself. The slab was cut from the crystal at rev-vdW-DF2's lattice (a = 4.529 Å), and is 6.9 Å thick, with its lowest 50% of atoms held and Hf and N outermost. In rev-vdW-DF2 it had the lowest surface energy of 6 endings with the film's own formula, of 6 low-index faces that aren't polar, each in its smallest cell. In rev-vdW-DF2's tests of this slab with Cl, CO and an adatom, a finer k-mesh than the energies' moved an energy of adsorption by up to 0.02 eV (1.1%), a wider cell (where the site was the same) by 0.01 eV (0.6%), and more held layers by 0.07 eV (3.0%), where the percentages are of those energies' mean size. Its low work function can bring the program's warning of density in the vacuum, but 7.5 Å more vacuum moved the energies of NH₃, NH₂ and Br by at most 0.001 eV (0.1% of their binding). Vibrations are taken on a rigid slab, so by the reduced mass the stretch of a bond to one of its N, other than H's, can be a quarter or more too low.", "method": "Plane-wave PAW DFT in our DFT code. rev-vdW-DF2 made the structures and vibrations, from starts that learned potentials proposed, and r²SCAN+rVV10, optB88-vdW and RPBE are single points on those structures. optB88-vdW is close kin to rev-vdW-DF2, so their agreement shows little, and RPBE has no dispersion, so it binds large fragments too weakly. A star marks what is adsorbed. Each fragment is alone in its cell on a clean face, where a film that grows is crowded and rough. Energies are electronic, with no zero-point energy unless they say so. The slab is Hf40N40, with its lowest 40 atoms held, in a cell of 1.03 nm² by 22.5 Å, with a dipole correction. Its k-mesh is 2×2 shifted for structures and 3×3 for energies, which are extrapolated from a Gaussian smearing of 0.2 eV. Each energy had a search for lower electronic states. rev-vdW-DF2's also tested for a magnet, and the other methods have spin only where it found one. Wavenumbers are with the slab held still, so by the reduced mass the stretch of a bond to one of its atoms is too low, by up to about half where that atom is much the lighter. Reactants and products are each at their lowest found, and apart, from runs that aren't among those timed here. Atoms count as bonded within 1.22 times the sum of their covalent radii plus 0.1 Å, and hollows of different stacking aren't told apart.", "search": "The learned potential PET-MAD began 18 scans and 40 guesses with the bonds half made, and refined the lowest, which it also tried at 24 other places. Another learned potential climbed from 32 copies of the lowest tops. DFT tried 1 of the lowest paths, and a lower one may exist. Moves between sites and conformers are taken to be faster than the step. One calculator jumped between all these structures, which is the likely cause of any warning on its trajectory's energy.", "known_errors": ["Against 15 barriers of small molecules on Ru, Rh, Ir and NiAl, derived from measurements (three are those of functionals that match molecular beams, one of them RPBE), the mean absolute error was 0.41 eV (46% of the mean size) in rev-vdW-DF2, 0.50 (55%) in r²SCAN+rVV10, 0.35 (39%) in optB88-vdW and 0.16 (18%) in RPBE. On average rev-vdW-DF2 put the 7 from the gas 0.56 eV (77%) too low, the 5 splittings on the surface 0.29 eV (31%) too low and the 3 recombinations 0.28 eV (22%) too high. In rev-vdW-DF2, 29 differences between them of over 0.2 eV (0.87 on average) were 58% off, and 86% had the right sign. So rev-vdW-DF2 missed our pass mark (0.2 eV and 25%, with differences under 50% off and 85% right in sign). RPBE met it. Trends between faces are barely tested. No measured case had a halogen, a precursor or a large ligand, or was on Mo or a silicide.", "A random 162 steps were searched again on PET-MAD alone, about three times as hard and from another seed. In rev-vdW-DF2 its top was over 0.1 eV lower (about 14% of a typical barrier) in 24, and that much higher in 11. Only 10 of the lower ones were converged saddles that lead to the products, and those were at most 0.5 eV lower.", "As a test of the program alone, VASP made r²SCAN+rVV10 single points on the same structures for 1099 steps of smaller fragments without spin. Its barriers differed from our DFT code's by a mean 0.004 eV (0.6% of their mean size), and by at most 0.03."], "outcome": "The top is a saddle that was converged on DFT's forces, with a negative curvature along its mode. DFT relaxations from its two sides gave the structures before and after it. Those could stop at 0.05 eV/Å, so either may be a shelf and no true minimum.", "top_above_the_reactants_eV": {"rev-vdW-DF2": 0.81, "r²SCAN+rVV10": 0.72, "optB88-vdW": 0.75, "RPBE": 0.82, "range": "0.10 eV, 13% of their mean size (0.09 eV without RPBE)"}, "reaction_energy_eV": {"rev-vdW-DF2": -0.11, "r²SCAN+rVV10": -0.41, "optB88-vdW": -0.22, "RPBE": -0.2, "range": "0.30 eV, 128% of their mean size (0.30 eV without RPBE)", "signs": "agree"}, "rates": {"about": "By transition-state theory, at kT/h over the highest in free energy of the top and the two sides, with no tunnelling, diffusion or count of equivalent paths. Where two fragments meet, a constant is per site, and is to be multiplied by both coverages. The adsorbate's atoms vibrate harmonically on a rigid slab, with imaginary modes and those under 50 cm⁻¹ raised to that, which understates the entropy of what is loosely bound.", "°C": [200, 300, 400], "forward": {"rev-vdW-DF2_zero_point_change_to_the_top_eV": -0.08, "rev-vdW-DF2_prefactor_over_the_top_at_300_°C_per_s": "1.1e+13", "log10_rate_constant_per_s": {"rev-vdW-DF2": [5.3, 6.7, 7.7], "r²SCAN+rVV10": [6.2, 7.4, 8.3], "optB88-vdW": [5.9, 7.2, 8.1], "RPBE": [5.1, 6.6, 7.6], "range": [1.1, 0.8, 0.7], "range_without_RPBE": [0.9, 0.7, 0.6]}}, "backward": {"rev-vdW-DF2_zero_point_change_to_the_top_eV": 0.01, "rev-vdW-DF2_prefactor_over_the_top_at_300_°C_per_s": "5.7e+12", "log10_rate_constant_per_s": {"rev-vdW-DF2": [2.9, 4.6, 5.8], "r²SCAN+rVV10": [0.5, 2.7, 4.2], "optB88-vdW": [2.3, 4.2, 5.5], "RPBE": [1.8, 3.7, 5.1], "range": [2.4, 1.9, 1.6], "range_without_RPBE": [2.4, 1.9, 1.6]}}}, "in_rev-vdW-DF2": {"apart": {"CH2NCH*": "C to 1 Hf (×2); N to 1 Hf", "CH2*": "C to 2 Hf", "HCN*": "C to 1 Hf; N to 2 Hf"}, "along_the_path": {"before": {"eV_against_the_top_on_the_structures_mesh": -0.8, "parting_N3–C4_Å": 1.44, "bonded": "C to 1 Hf (×2); N to 1 Hf"}, "top": {"eV_against_the_top_on_the_structures_mesh": 0.0, "parting_N3–C4_Å": 1.93, "bonded": "C to 1 Hf; N to 2 Hf; C to 2 Hf"}, "after": {"eV_against_the_top_on_the_structures_mesh": -0.69, "parting_N3–C4_Å": 2.76, "bonded": "C to 1 Hf; N to 2 Hf; C to 2 Hf"}}, "at_the_top": {"bonds_to_the_slab_Å": {"C1–Hf(s)": [2.19], "N3–Hf(s)": [2.08, 2.49], "C4–Hf(s)": [2.35, 2.59]}, "own_bonds_Å": {"C1–H2": 1.1, "C1–N3": 1.32, "C4–H5": 1.1, "C4–H6": 1.1}, "bader_charge_e": -1.62, "bader_charges_e": {"C1": 0.03, "H2": 0.02, "N3": -1.17, "C4": -0.49, "H5": 0.01, "H6": -0.02}, "work_function_eV": {"clean": 2.87, "with_it": 3.36}, "d_band_centre_of_the_bonded_atoms_when_clean_eV": 1.44, "largest_move_of_a_slab_atom_Å": 0.39, "wavenumbers_cm-1": "440i 150 180 230 350 417 465 497 517 650 864 937 1088 1290 1317 2934 2946 3024", "structure_Å": "C1 0.00 0.00 2.32; H2 0.17 0.29 3.37; N3 0.38 -1.18 1.87; C4 2.25 -1.62 2.04; H5 2.40 -0.75 2.69; H6 2.21 -2.52 2.68; Hf(s) -0.39 0.53 0.24; Hf(s) 0.63 -2.34 0.16; Hf(s) 3.54 -1.43 0.08"}}, "run_times": ["a search for a fragment's poses with the learned potential PET-MAD (86 atoms): 419 s on 16 vCPUs (Intel Xeon).", "a search for a step's saddles with the learned potential PET-MAD (86 atoms): 849 s on 16 vCPUs (AMD EPYC).", "rev-vdW-DF2 search for a saddle and its ends in our DFT code, with the learned potential PET-MAD choosing the steps (86 atoms): 397 s on 16 vCPUs (AMD EPYC).", "rev-vdW-DF2 relaxation of a slab in our DFT code (80 atoms): 41 s on 16 vCPUs (AMD EPYC).", "rev-vdW-DF2 single point on a slab in our DFT code, with a search for lower electronic states, 3 runs (80 to 86 atoms): 29 to 803 s each on 16 vCPUs (AMD EPYC, Intel Xeon).", "r²SCAN+rVV10 single point on a slab in our DFT code, with a search for lower electronic states, 2 runs (80 to 86 atoms): 236 to 399 s each on 16 vCPUs (Intel Xeon).", "optB88-vdW single point on a slab in our DFT code, with a search for lower electronic states, 2 runs (80 to 86 atoms): 133 to 164 s each on 16 vCPUs (Intel Xeon).", "RPBE single point on a slab in our DFT code, with a search for lower electronic states, 2 runs (80 to 86 atoms): 51 to 134 s each on 16 vCPUs (AMD EPYC, Intel Xeon).", "searches for saddles and their ends with a learned potential, and not DFT (86 atoms): 18 s on one shared H100.", "rev-vdW-DF2 force constants of an adsorbate by finite differences in our DFT code (86 atoms): 1,155 s on 16 vCPUs (Intel Xeon)."]}